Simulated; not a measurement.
{"formula": "Sr4N2HI", "space_group": "R-3m", "property": "refractive index and optical absorption", "method": {"name": "r²SCAN by independent particles, moved to HSE06's gap, without excitons, local fields, phonons or spin–orbit coupling", "program": "dft", "known_error": "In our tests on 54 crystals with direct gaps over 1.2 eV, it missed the refractive index measured below the gap by 3% on average, while Abbe numbers were about a quarter too high, and absorption near the edge was often only half the measured."}, "notes": ["If p, d or f levels of I form a band edge, spin–orbit coupling mixes them, which can brighten a weak or forbidden transition, though not one that parity forbids.", "The onsets share the error of HSE06's gap. In our tests on 150 semiconductors to which it gave 1 to 4 eV, HSE06 missed the measured gap by 0.3 eV on average, and was up to about 1 eV too narrow in ionic ones.", "Coordinates of k are in the reciprocal axes of the conventional cell.", "The remaining notes are on the crystal's structure and ground state.", "The gap in r²SCAN is typically 20 to 30% too narrow, by our tests."], "values": {"refractive_index_at_long_wavelengths": 2.21, "electronic_permittivity": 4.86, "refractive_index_at_589_nm": 2.36, "refractive_index_at_589_nm_by_polarisation": {"across c": 2.33, "along c": 2.42}, "birefringence_at_long_wavelengths": 0.061, "birefringence_at_589_nm": 0.091, "abbe_number": 8.8, "onset_of_direct_absorption_at_1_per_μm_eV": 2.92, "onset_above_band_gap_eV": 0.04, "onset_of_direct_absorption_at_10_per_μm_eV": 3.25, "direct_absorption_at_589_nm_per_μm": 0, "efficiency_of_an_ideal_solar_cell_0.5_μm_thick_by_direct_absorption_percent": 5.5}, "structure": {"cell": {"a": 3.922, "c": 42.112}, "sites": [["Sr", "6c", 0, 0, 0.1051], ["Sr", "6c", 0, 0, 0.3752], ["N", "6c", 0, 0, 0.2598], ["H", "3a", 0, 0, 0], ["I", "3b", 0, 0, 0.5]], "relaxed_in": "r²SCAN", "starting_structure": "a calculated one, made by putting other elements into a structure from the Materials Project or the Crystallography Open Database and relaxing it with the learned potential PET-OMat"}, "ground_state": {"method": "r²SCAN", "program": "dft", "energy_above_hull_meV_per_atom": 12, "magnetic_order": "none"}, "notes_on_the_results": {"notes": ["Every transition is moved up by 0.60 eV, which makes the least direct gap 2.88 eV, as in HSE06. That is also its band gap, to within 0.02 eV.", "The transition across r²SCAN's least direct gap, at the zone-boundary point k = (0.5, 0, 0.5), is weak: its Kane energy 2|p|²/m is 0.26 eV, as a mean over polarisations (0.25 across c and 0.26 along c). That is summed over the 3 transitions within about 0.03 eV of the lowest. The first transition at that point whose mean Kane energy is 1 eV or more lies 0.77 eV higher.", "The polarisations' onsets lie close together: their spread, from where one reaches 1 per μm to where all do, is 0.01 eV.", "Up to 10 eV, the mean ε₂, smoothed by 0.1 eV, has peaks of 6.8 at 3.8 eV, 4.1 at 5.2 eV, 4.8 at 6.0 eV and 5.8 at 7.8 eV.", "Sunlight (AM1.5G) offers 2.6 mA/cm² above the band gap of 2.87 eV, of which a film 500 nm thick on a mirror, with no reflection at its front, absorbs 2.3. With only the radiative loss of a perfect absorber with that gap, a film's efficiency would be 5.5%."]}, "run_times": {"this_property": ["HSE06 single point with band energies (8 atoms, 64 k-points, bands at 3 k-points): 16 s on 16 vCPUs (Intel Xeon).", "r²SCAN single point with independent-particle optics (8 atoms, 98 k-points, 90 bands, k·p interpolation between the k-points): 31 s on 4 vCPUs (Intel Xeon).", "r²SCAN single point with independent-particle optics (8 atoms, 98 k-points, 1 k-point for the optics, 35 empty bands): 17 s on 4 vCPUs (Intel Xeon).", "Together these used 7.5 vCPU-minutes."]}}